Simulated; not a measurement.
{"title": "Oxidant's insertion, on α-cristobalite SiO₂(101) with 4.9 single silanols per nm²: first TiCp(NMe₂)₃ binds at O–H and loses NMe₂ as HNMe₂; and in this step O₃ adds across a C–C bond of the grafted group's Cp", "sort": "oxidant's insertion", "process": "Steps of this sort occur in a co-reactant's half-cycle of atomic layer deposition. These molecules and this surface are one of many combinations that were calculated for comparison, and need not be a working process.", "equation": "O–Ti(C₅H₅)(NMe₂)₂* + O₃ → O–Ti(NMe₂)₂(C₅H₅O₃)*", "notation": "A star marks what is bound to the surface. The atoms before a grafted atom count the surface's hydrogens that its ligands have taken, and it may be bonded to more. Cp is cyclopentadienyl and NMe₂ is dimethylamido.", "surface": "α-cristobalite SiO₂(101) with 4.9 single silanols per nm², carrying the product of O–H* + TiCp(NMe₂)₃ → O–Ti(C₅H₅)(NMe₂)₂* + HNMe₂. Its Ti atom is bonded to one O of the face's own", "molecules": ["TiCp(NMe₂)₃, (cyclopentadienyl)tris(dimethylamido)titanium", "O₃, ozone"], "series": [{"series": "on α-cristobalite SiO₂(101) with 4.9 single silanols per nm²: first M(C₅H₅)(NMe₂)₃ binds at O–H and loses NMe₂ as HNMe₂; and in this step O₃ adds across a C–C bond of the grafted group's Cp", "what_changes": "the central atom M", "here": "Ti"}], "method": {"slab": "The slab was cut from the bulk crystal, with two sheets of tetrahedra. Its lowest layers are held at the bulk's places, and their cut bonds are capped with H. Its top was annealed with the learned potential PET-MAD-S 1.6, and r²SCAN+rVV10 then chose among several forms. The cell has r²SCAN+rVV10's own lattice constants. For this record DFT relaxed all but the 40 held atoms of the slab's 140 (TiSi₃₂C₉H₃₂N₂O₆₄), in a periodic cell of 12.86 by 12.86 Å at 99° (1.63 nm²) that is 25 Å high.", "dft": "Plane-wave PAW DFT in our DFT code, with a cutoff of 540 eV (around which the plane waves fade out), the Γ point alone, Gaussian smearing of 0.01 eV and a dipole correction. Each gas is one molecule in a box, at the same cutoff. Structures were converged on r²SCAN+rVV10's own forces, to 0.03 eV/Å unless a doubt says otherwise, by our optimiser, in which a learned potential only chooses the next point. Each energy is then a single point with a search for lower electronic states, magnetic ones included. The values in HSE06-D3(BJ), rev-vdW-DF2 and RPBE are such single points on r²SCAN+rVV10's structures, and not those methods' own minima or saddles. RPBE has no dispersion term, so can put a state that dispersion binds, as it does a large adsorbed molecule, far too high.", "search": "Paths were searched with the potential PET-MAD (PET-MAD-S 1.6, learned from r²SCAN without spin), with D3(BJ) added. From 5 choices of reacting atoms it relaxed 212 poses with the bonds half made, tried to climb from 24 of them to saddles, and drove the bonds from 20 other starts, and found 18 paths, repeats included. A second learned potential made 142 further searches for saddles and relaxed 200 poses of the adsorbed gas. 8 of the lowest paths were then tried in DFT. The record gives one that runs downhill from the gas if there is one, and otherwise the lowest, preferring those without side reactions. Each saddle has a negative curvature in DFT, and was followed down on both sides. A lower path, or another reaction altogether, may exist. Any barrier between the gas and the path's start wasn't searched for in DFT.", "clusters": "A value “on a cluster” is the slab's in HSE06-D3(BJ), plus the named method's less HSE06-D3(BJ)'s on C5H10N2O4Ti, which is cut from each structure around the reacting atoms, with H on its 5 cut bonds. A gas is its own cluster. Those runs are our DFT code's, all-electron and scalar-relativistic, with the functionals in x2c-TZVPPall with added diffuse functions, and with no counterpoise correction. CCSD(T) is on restricted Hartree–Fock orbitals, with a frozen core and frozen natural orbitals, in x2c-TZVPPall, and MP2 adds the step to x2c-QZVPPall with diffuse functions, without extrapolating. Whatever the cluster leaves out, such as most of a molecule's binding by dispersion, stays the hybrid's.", "zero_point_terms": "They are harmonic, from the vibrations of 12 atoms at and around the reacting bonds, with all the others held. Each is for r²SCAN+rVV10's own states, and needn't suit a method whose value is between others."}, "known_errors": ["This sort of step hasn't been checked against measurements. Where 17 of our saddles' energies from the gas were set against experiments, mostly for small molecules on silicon and metals, r²SCAN+rVV10 was off by 0.38 eV on average (70% of their mean size), and too low in 16. On the same structures the error was 0.30 eV (55%) in rev-vdW-DF2, 0.28 eV (51%) in RPBE.", "In 97 random steps of this kind, searched with one potential, a second search with twice the tries found a path more than 0.1 eV lower, or one with no barrier, in 16, where barriers averaged 0.9 eV. Three slower ones hadn't ended, and neither search can find a mechanism that wasn't among its routes.", "On our structures, mostly of non-metals, VASP's single points repeated 133 of r²SCAN+rVV10's barriers to 0.008 eV on average (1% of their mean size), and 159 reaction energies to 0.012 eV (1%). A finer k-mesh moved such values by under 0.01 eV on average (under 1%), and by 0.17 eV at most.", "Energies are electronic ones, extrapolated to no smearing, with no zero-point, thermal or entropy terms and no spin–orbit coupling. They hold for this slab and coverage, and the slab's size wasn't varied for this case."], "doubts": ["Ozone is partly a diradical, which one determinant describes poorly, so its barriers are less sure than the others'.", "Some of these results are doubtful; see the notes after them."], "reacting_bonds": {"site_and_mechanism": "across two of the ring's carbons", "bonds_to_form": ["C113–O141", "C117–O143"], "bonds_free_to_break_or_stay": ["Ti112–C113", "Ti112–C117"]}, "outcome": "One saddle was found on the path.", "values": [{"quantity": "barrier", "definition": "The energy of the saddle less that of the adsorbed complex. The path itself starts 0.48 eV above the latter, and no barrier between those two was calculated.", "eV": {"r²SCAN+rVV10": 0.84, "CCSD(T) on a cluster": null, "HSE06-D3(BJ)": 1.08, "rev-vdW-DF2": 0.68, "RPBE": 0.92, "ωB97M-V on a cluster": null}, "agreement": "The slab's 3 methods with dispersion span 0.40 eV, or 48% of r²SCAN+rVV10's value.", "zero_point_term_to_add_eV": {"r²SCAN+rVV10": -0.01}}, {"quantity": "saddle's energy from the gas", "definition": "The energy of the saddle less that of the reactants apart. It's negative where the saddle lies below the gas's level.", "eV": {"r²SCAN+rVV10": -0.29, "CCSD(T) on a cluster": null, "HSE06-D3(BJ)": 0.1, "rev-vdW-DF2": -0.27, "RPBE": 0.31, "ωB97M-V on a cluster": null}, "agreement": "The slab's 3 methods with dispersion disagree on the sign, and span 0.39 eV, or 134% of r²SCAN+rVV10's value. RPBE, without dispersion, has the opposite sign to r²SCAN+rVV10.", "zero_point_term_to_add_eV": {"r²SCAN+rVV10": 0.03}}, {"quantity": "reverse barrier", "definition": "The energy of the saddle less that of the path's end.", "eV": {"r²SCAN+rVV10": 0.72, "CCSD(T) on a cluster": null, "HSE06-D3(BJ)": 1.09, "rev-vdW-DF2": 0.54, "RPBE": 0.48, "ωB97M-V on a cluster": null}, "agreement": "The slab's 3 methods with dispersion span 0.55 eV, or 76% of r²SCAN+rVV10's value.", "zero_point_term_to_add_eV": {"r²SCAN+rVV10": -0.09}}, {"quantity": "adsorption energy, with the surface already a radical", "definition": "The energy of the adsorbed complex less that of the reactants apart. In that state the surface already has unpaired spins, so the gas isn't merely adsorbed. Only places near the reacting sites were searched.", "eV": {"r²SCAN+rVV10": -1.13, "CCSD(T) on a cluster": null, "HSE06-D3(BJ)": -0.99, "rev-vdW-DF2": -0.95, "RPBE": -0.6, "ωB97M-V on a cluster": null}, "agreement": "The slab's 3 methods with dispersion agree on the sign, and span 0.18 eV, or 16% of r²SCAN+rVV10's value. RPBE, without dispersion, has the same sign as r²SCAN+rVV10.", "zero_point_term_to_add_eV": {"r²SCAN+rVV10": 0.03}}, {"quantity": "reaction energy", "definition": "The energy of the path's end less that of the reactants apart. It's negative where the step releases energy. The product is the minimum in which this path ends, and may not be the lowest.", "eV": {"r²SCAN+rVV10": -1.01, "CCSD(T) on a cluster": null, "HSE06-D3(BJ)": -1.0, "rev-vdW-DF2": -0.81, "RPBE": -0.17, "ωB97M-V on a cluster": null}, "agreement": "The slab's 3 methods with dispersion agree on the sign, and span 0.20 eV, or 20% of r²SCAN+rVV10's value. RPBE, without dispersion, has the same sign as r²SCAN+rVV10.", "zero_point_term_to_add_eV": {"r²SCAN+rVV10": 0.12}}, {"quantity": "reaction energy to the lowest product found", "definition": "The same equation's energy, to the lowest product of a separate search over sites and conformers, which a learned potential proposed and DFT relaxed. No path to that product was calculated. This case's series take this value. Its route or site, before it relaxed: across two of the ring's carbons. In it Ti112 is bonded to O98, N124, N133 and C115; C116 is bonded to H121, O141, C115 and C117; C117 is bonded to H122, O143, C113 and C116; O141 is bonded to C116 and O142; O143 is bonded to O142 and C117.", "eV": {"r²SCAN+rVV10": -1.11, "HSE06-D3(BJ)": -1.28, "rev-vdW-DF2": -0.93, "RPBE": -0.5}, "agreement": "The slab's 3 methods with dispersion agree on the sign, and span 0.35 eV, or 32% of r²SCAN+rVV10's value. RPBE, without dispersion, has the same sign as r²SCAN+rVV10."}], "rate_constants": {"about": "log₁₀ of rates in s⁻¹ over one saddle at one site, by harmonic transition-state theory. Each takes its method's energies, and r²SCAN+rVV10's quantum vibrations of the atoms that the zero-point terms cover, with those under 50 cm⁻¹ raised to that. The spread is that of the methods with dispersion. It isn't the whole error, since tunnelling, other paths, anharmonic motion and the other atoms' entropy are left out. None is given where a barrier is too low for the theory, or from a molecule that the method binds by under 3kT. They haven't been checked against measurements, and aren't rates of growth or etching.", "tables": [{"of": "From the gas over the saddle. It's for a free site and an ideal gas at 1 Torr, and holds while adsorbed molecules mostly desorb again. None is given where they would mostly fill the site.", "rates": [{"celsius": 200, "log10_per_second": {"r²SCAN+rVV10": null, "HSE06-D3(BJ)": -0.5, "rev-vdW-DF2": 3.4, "RPBE": -2.9}}, {"celsius": 300, "log10_per_second": {"r²SCAN+rVV10": 3.2, "HSE06-D3(BJ)": -0.2, "rev-vdW-DF2": 3.0, "RPBE": -2.1}, "spread_in_decades": 3.4}, {"celsius": 400, "log10_per_second": {"r²SCAN+rVV10": 2.9, "HSE06-D3(BJ)": 0.0, "rev-vdW-DF2": 2.8, "RPBE": -1.6}, "spread_in_decades": 2.9}]}, {"of": "From the adsorbed complex over the saddle. The molecule can desorb instead, so this doesn't rank gases by how readily they react.", "rates": [{"celsius": 100, "log10_per_second": {"r²SCAN+rVV10": 0.8, "HSE06-D3(BJ)": -2.5, "rev-vdW-DF2": 3.0, "RPBE": -0.2}, "spread_in_decades": 5.5}, {"celsius": 200, "log10_per_second": {"r²SCAN+rVV10": 3.2, "HSE06-D3(BJ)": 0.6, "rev-vdW-DF2": 4.9, "RPBE": 2.3}, "spread_in_decades": 4.3}, {"celsius": 300, "log10_per_second": {"r²SCAN+rVV10": 4.7, "HSE06-D3(BJ)": 2.6, "rev-vdW-DF2": 6.2, "RPBE": 4.0}, "spread_in_decades": 3.6}, {"celsius": 400, "log10_per_second": {"r²SCAN+rVV10": 5.8, "HSE06-D3(BJ)": 4.0, "rev-vdW-DF2": 7.0, "RPBE": 5.2}, "spread_in_decades": 3.0}]}, {"of": "Backwards from the path's end over the saddle.", "rates": [{"celsius": 100, "log10_per_second": {"r²SCAN+rVV10": 4.7, "HSE06-D3(BJ)": -0.4, "rev-vdW-DF2": 7.1, "RPBE": 7.8}, "spread_in_decades": 7.5}, {"celsius": 200, "log10_per_second": {"r²SCAN+rVV10": 6.6, "HSE06-D3(BJ)": 2.6, "rev-vdW-DF2": 8.6, "RPBE": 9.1}, "spread_in_decades": 6.0}, {"celsius": 300, "log10_per_second": {"r²SCAN+rVV10": 7.9, "HSE06-D3(BJ)": 4.6, "rev-vdW-DF2": 9.5, "RPBE": 10.0}, "spread_in_decades": 4.9}, {"celsius": 400, "log10_per_second": {"r²SCAN+rVV10": 8.8, "HSE06-D3(BJ)": 6.0, "rev-vdW-DF2": 10.2, "RPBE": 10.6}, "spread_in_decades": 4.2}]}]}, "notes": ["Where two minima follow each other on the path, the saddle between them wasn't located. They can differ in conformation or in bonding.", "CCSD(T) on a cluster gave no energy for the arriving gas, the saddle and the adsorbed complex. A closed shell or a doublet on the cluster can't stand for the slab's spin.", "ωB97M-V on a cluster gave no energy for the arriving gas, the saddle and the adsorbed complex. A closed shell or a doublet on the cluster can't stand for the slab's spin."], "states": {"about": "All of these are r²SCAN+rVV10's, unless a key names another method. An atom's number is its place in the cell, and a bonded neighbour is any atom within about 1.3 times the sum of the covalent radii, which at a saddle can be a mere contact. Energies count from the surface before the step, with any arriving gas far away. An imaginary wavenumber is from DFT's curvature along a direction that the optimiser's model gave, so its size is a lower limit. Stiff vibrations are the harmonic ones above 1300 cm⁻¹, of the atoms around the reacting bonds alone. Atoms' moments are Hirshfeld's. A slab's gap and edges are those of the whole thin slab at its k-points, surface states and underside included, so they aren't the material's own. Where a molecule has no bound empty level, its LUMO is a state of its box. The dipole is the whole cell's, and is positive where its positive end is on top.", "in_order": [{"state": "the surface before the step", "is": "a minimum", "lengths_Å": {"Ti112–C113": 2.38, "Ti112–C117": 2.37}, "stiff_vibrations_per_cm": [1313, 1356, 1431, 1453, 3212, 3229, 3236, 3245], "bonded_neighbours_Å": {"Ti112": "O98 1.87, N124 1.89, N133 1.99, C116 2.36, C117 2.37, C113 2.38, C115 2.38, C114 2.39", "C113": "H118 1.08, C117 1.41, C114 1.42, Ti112 2.38", "C117": "H122 1.08, C113 1.41, C116 1.41, Ti112 2.37"}, "bader_charges_e": {"Ti112": 2.05, "C113": -0.14, "C117": -0.14}, "gap_eV": {"r²SCAN+rVV10": 3.26, "HSE06-D3(BJ)": 4.34}, "band_edges_from_the_vacuum_eV": {"r²SCAN+rVV10": {"highest_filled": -5.39, "lowest_empty": -2.13}, "HSE06-D3(BJ)": {"highest_filled": -5.97, "lowest_empty": -1.62}}, "dipole_e_Å": 0.49}, {"state": "the arriving gas", "is": "a molecule of O₃", "bonded_neighbours_Å": {"O141": "O142 1.27", "O143": "O142 1.27"}, "bader_charges_e": {"O141": -0.1, "O143": -0.1}, "moments_muB": {"molecule": 0.0, "O141": 0.34, "O143": -0.34}, "homo_lumo_gap_eV": {"r²SCAN+rVV10": 2.37, "HSE06-D3(BJ)": 4.42}}, {"state": "the adsorbed complex", "is": "a minimum off the path, the lowest that was found with the gas whole, which may lie at another site", "energy_eV": -1.13, "lengths_Å": {"O141–H111": 1.65, "O141–H104": 1.65}, "stiff_vibrations_per_cm": [1353, 1430, 1437, 3211, 3226, 3235, 3271], "bonded_neighbours_Å": {"H104": "O100 0.99", "H111": "O108 1.00", "O141": "O142 1.42"}, "bader_charges_e": {"H104": 0.65, "H111": 0.65, "O141": -0.57, "sum over the atoms from the gas": -0.76}, "moments_muB": {"cell": 0.0, "N133": 0.57, "O143": -0.41, "O142": -0.37, "O141": -0.11}, "gap_eV": {"r²SCAN+rVV10": 0.91, "HSE06-D3(BJ)": 2.0}, "dipole_e_Å": 0.77}, {"state": "the path's start", "is": "a minimum", "energy_eV": -0.65, "lengths_Å": {"C113–O141": 3.15, "C117–O143": 2.81, "Ti112–C113": 2.38, "Ti112–C117": 2.36}}, {"state": "the saddle", "is": "a saddle", "energy_eV": -0.29, "lengths_Å": {"C113–O141": 2.69, "C117–O143": 1.68, "Ti112–C113": 2.49, "Ti112–C117": 2.62}, "angles_deg": {"Ti112–C113–O141": 161, "Ti112–C117–O143": 162}, "imaginary_wavenumber_per_cm": 269, "stiff_vibrations_per_cm": [1304, 1385, 1429, 3219, 3230, 3248, 3257], "bonded_neighbours_Å": {"Ti112": "O98 1.87, N124 1.89, N133 1.90, C116 2.37, C115 2.41, C114 2.44, C113 2.49, C117 2.62", "C113": "H118 1.08, C114 1.39, C117 1.47, Ti112 2.49", "C117": "H122 1.08, C116 1.47, C113 1.47, O143 1.68, Ti112 2.62", "O141": "O142 1.32", "O143": "O142 1.40, C117 1.68"}, "bader_charges_e": {"Ti112": 2.03, "C113": -0.1, "C117": 0.16, "O141": -0.35, "O143": -0.37, "sum over the atoms from the gas": -0.68}, "moments_muB": {"cell": 0.0, "O141": 0.21, "O142": 0.14}, "gap_eV": {"r²SCAN+rVV10": 1.0, "HSE06-D3(BJ)": 1.57}, "dipole_e_Å": 0.61}, {"state": "intermediate 1", "is": "a minimum", "energy_eV": -0.31, "lengths_Å": {"C113–O141": 2.63, "C117–O143": 1.51, "Ti112–C113": 2.54, "Ti112–C117": 2.71}}, {"state": "the path's end", "is": "a minimum", "energy_eV": -1.01, "lengths_Å": {"C113–O141": 1.45, "C117–O143": 1.46, "Ti112–C113": 2.82, "Ti112–C117": 2.83}, "stiff_vibrations_per_cm": [1303, 1329, 1343, 1357, 3002, 3161, 3219, 3240], "bonded_neighbours_Å": {"Ti112": "N133 1.88, N124 1.90, O98 1.89, C116 2.27, C115 2.39, C114 2.49", "C113": "H118 1.10, O141 1.45, C114 1.51, C117 1.56", "C117": "H122 1.08, O143 1.46, C116 1.49, C113 1.56", "O141": "C113 1.45, O142 1.47", "O143": "O142 1.42, C117 1.46"}, "bader_charges_e": {"Ti112": 2.02, "C113": 0.41, "C117": 0.4, "O141": -0.55, "O143": -0.51, "sum over the atoms from the gas": -1.11}, "gap_eV": {"r²SCAN+rVV10": 2.85, "HSE06-D3(BJ)": 3.79}, "dipole_e_Å": 0.53}]}, "structures": {"about": "Positions in Å of the reacting groups and the atoms that hold them, with the vacuum along +z. The slab is periodic in its plane, so two bonded atoms may be printed a cell apart. The minima and saddles are r²SCAN+rVV10's.", "the path's start": "Ti112 1.00 10.88 15.76; C113 1.14 8.58 16.32; C114 1.16 9.29 17.54; C116 3.03 9.86 16.36; C117 2.30 8.93 15.60; H118 0.36 7.90 15.98; H122 2.55 8.61 14.60; O141 1.72 5.52 15.80; O142 2.74 5.82 15.04; O143 3.69 6.48 15.65", "the saddle": "Ti112 0.97 10.85 15.76; C113 0.97 8.41 16.22; C114 1.10 9.09 17.43; C116 2.95 9.62 16.19; C117 2.22 8.57 15.47; H118 0.11 7.85 15.87; H122 2.21 8.57 14.39; O141 1.48 5.78 16.00; O142 2.50 6.11 15.23; O143 3.17 7.22 15.77", "the path's end": "Ti112 0.96 10.86 15.81; C113 1.09 8.05 15.98; C114 0.97 8.84 17.25; C116 2.85 9.68 16.25; C117 2.48 8.50 15.43; H118 0.28 8.18 15.25; H122 2.53 8.61 14.35; O141 1.24 6.63 16.23; O142 2.47 6.26 15.51; O143 3.31 7.36 15.82"}, "notes_on_the_results": {"doubts": ["The path's start lies 0.48 eV above the adsorbed complex. No path up to it was converged, so a higher saddle may lie there. Or a much easier way may start from that complex.", "In the adsorbed complex the surface's own atoms have moments of 0.9 μB in all, where they had almost none. So an electron has already passed, or a bond has opened, and any value that counts from that state isn't from the unreacted gas."]}, "run_times": ["search for the lowest product with the learned potential PET-MAD and D3(BJ), 2 runs (143 to 150 atoms): 951 to 1,129 s each on 16 vCPUs (AMD EPYC).", "first guesses at the step's saddles with the learned potential PET-MAD and D3(BJ), 2 runs (143 to 150 atoms): 430 to 886 s each on 16 vCPUs (AMD EPYC, Intel Xeon).", "relaxations with a learned potential, and not DFT, 3 runs (140 to 143 atoms): 30 to 58 s each on one shared H100.", "checks of the proposed structures with the learned potential PET-MAD and D3(BJ), 3 runs (143 to 150 atoms): 65 to 640 s each on 8 vCPUs (AMD EPYC, Intel Xeon).", "r²SCAN+rVV10 relaxation in our DFT code, with the learned potential PET-MAD choosing the steps, 15 runs (112 to 143 atoms): 32 to 1,059 s each on 16 vCPUs (AMD EPYC, Intel Xeon).", "r²SCAN+rVV10 single point in our DFT code, with a search for lower electronic states, 19 runs (112 to 143 atoms): 43 to 424 s each on 16 vCPUs (AMD EPYC, AMD EPYC 9755, Intel Xeon, Intel Xeon 6975P-C, Intel Xeon Platinum 8488C).", "r²SCAN+rVV10 relaxation of a molecule in our DFT code, with the learned potential PET-MAD choosing the steps (38 atoms): 143 s on 16 vCPUs (Intel Xeon).", "r²SCAN+rVV10 single point of a molecule in our DFT code, with a search for lower electronic states (38 atoms): 115 s on 16 vCPUs (Intel Xeon).", "search for the step's paths with the learned potential PET-MAD and D3(BJ) (143 atoms): 4,235 s on 16 vCPUs (AMD EPYC).", "searches for saddles and their ends with a learned potential, and not DFT, 3 runs (143 atoms): 8 to 88 s each on one shared H100.", "turning groups about their bonds, with no energies: 4 s on 4 vCPUs (AMD EPYC).", "r²SCAN+rVV10 relaxation of a molecule in our DFT code, with the learned potential PET-MAD choosing the steps, 2 runs (3 atoms): 18 to 55 s each on 8 vCPUs (AMD EPYC).", "r²SCAN+rVV10 single point of a molecule in our DFT code, with a search for lower electronic states, 2 runs (3 atoms): 31 to 55 s each on 8 vCPUs (AMD EPYC).", "r²SCAN+rVV10 search for saddles and their ends in our DFT code, with the learned potential PET-MAD choosing the steps (143 atoms): 16,108 s on 16 vCPUs (Intel Xeon).", "rev-vdW-DF2 single point in our DFT code, with a search for lower electronic states, 2 runs (140 to 143 atoms): 86 to 112 s each on 16 vCPUs (Intel Xeon).", "RPBE single point in our DFT code, with a search for lower electronic states, 2 runs (140 to 143 atoms): 52 to 68 s each on 16 vCPUs (Intel Xeon).", "HSE06-D3(BJ) single point in our DFT code, with a search for lower electronic states, 2 runs (140 to 143 atoms): 23 to 24 s each on one H100.", "ωB97M-V single point in our DFT code, with a search for lower electronic states (143 atoms): 50 s on one H100.", "rev-vdW-DF2 single point of a molecule in our DFT code, with a search for lower electronic states (3 atoms): 19 s on 8 vCPUs (AMD EPYC).", "RPBE single point of a molecule in our DFT code, with a search for lower electronic states (3 atoms): 10 s on 8 vCPUs (AMD EPYC).", "HSE06-D3(BJ) single point of a molecule in our DFT code, with a search for lower electronic states (3 atoms): 12 s on 8 vCPUs (AMD EPYC).", "rev-vdW-DF2 single points on 3 structures in our DFT code, with a search for lower electronic states (143 atoms): 300 s on 16 vCPUs (Intel Xeon).", "RPBE single points on 3 structures in our DFT code, with a search for lower electronic states (143 atoms): 253 s on 16 vCPUs (AMD EPYC 9755).", "HSE06-D3(BJ) single points on 3 structures in our DFT code, with a search for lower electronic states (143 atoms): 45 s on one H100.", "r²SCAN+rVV10 force constants by finite differences in our DFT code, 4 runs (140 to 143 atoms): 450 to 3,734 s each on 16 vCPUs (AMD EPYC, Intel Xeon, Intel Xeon 6975P-C).", "r²SCAN+rVV10 force constants by finite differences in our DFT code (3 atoms): 103 s on 8 vCPUs (AMD EPYC).", "single points of a molecule or a capped cluster in HSE06-D3(BJ), ωB97M-V, r²SCAN+rVV10, in a triple-zeta basis, in our DFT code, 2 runs (19 to 22 atoms): 23 to 32 s each on 8 vCPUs (AMD EPYC).", "CCSD(T) of a molecule or a capped cluster in a triple-zeta basis, with MP2 in a quadruple-zeta one, in our DFT code (19 atoms): 171 s on 16 vCPUs (Intel Xeon).", "CCSD(T) of a molecule or a capped cluster in a triple-zeta basis, with MP2 in a quadruple-zeta one, in our DFT code (22 atoms): 138 s on 32 vCPUs (AMD EPYC)."]}